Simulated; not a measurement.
{"formula": "Cr2Ni9Ga", "space_group": "P4/mmm", "property": "magnetocrystalline anisotropy and orbital moments", "method": {"name": "r²SCAN with spin–orbit coupling, in the projected form, by second variation, summed by tetrahedra", "program": "dft", "known_error": "On 20 ferromagnetic metals in our tests, given their measured structures and orders, it had the measured easy direction for 16 and the anisotropy constant within a factor of two for 10, but another order can reverse its sign. r²SCAN has no unique form for spins that can tilt. On 60 random magnets with small cells, in the DFT code but with smearing, older PAW data and coarser k-meshes, the spin–orbit part in its multicollinear form, which we trust less, differed from the projected form's by a median of 21%, and had the other sign for 6. In the projected form, second variation came within 10% of self-consistent runs for 56 of the 58 of those that had both."}, "notes": ["The anisotropy field is 2K/M, the magnetic hardness is √(K/μ₀M²), and the bound on the energy product is for a coercivity as large as that field.", "The anisotropy is for 0 K, and includes the dipolar energy. We haven't tested the orbital moments against measurements.", "An element's sites are numbered as they come in the structure.", "The remaining notes are on the crystal's structure and ground state.", "r²SCAN puts the magnetic metals Cr, Fe and Co too low in energy beside many of their compounds, so one that has been made can seem unstable, most of all where that element is among its competing phases.", "r²SCAN can give a metal moments that are too large, or that the real one lacks, and can choose the wrong order."], "structure": {"cell": {"a": 3.524, "c": 10.62}, "sites": [["Cr", "2g", 0, 0, 0.3329], ["Ni", "1c", 0.5, 0.5, 0], ["Ni", "2e", 0, 0.5, 0.5], ["Ni", "2h", 0.5, 0.5, 0.3324], ["Ni", "4i", 0, 0.5, 0.1674], ["Ga", "1a", 0, 0, 0]], "relaxed_in": "r²SCAN", "starting_structure": "a calculated one from the Alexandria database"}, "values": {"anisotropy_constant_MJ_per_m3": 0.28, "anisotropy_energy_meV_per_magnetic_atom": 0.11, "easy_axis": "c", "direction_is_clear_of_the_k_point_error": true, "anisotropy_field_T": 2.2, "magnetic_hardness_parameter": 1.9, "bound_on_the_energy_product_kJ_per_m3": 19, "spin_magnetisation_T": 0.31, "orbital_moments_μB": {"spins along c": {"Cr": 0.004, "Ni1": 0.014, "Ni2": 0.03, "Ni3": 0.023, "Ni4": 0.025}, "spins along a": {"Cr": 0.004, "Ni1": 0.021, "Ni2": 0.026, "Ni3": 0.019, "Ni4": 0.022}}}, "ground_state": {"method": "r²SCAN", "program": "dft", "energy_above_hull_meV_per_atom": 15, "magnetic_order": "ferrimagnetic"}, "notes_on_the_results": {"notes": ["Spin–orbit coupling is added to the collinear state by second variation. In r²SCAN the spin moments within atomic spheres are Cr 2.51, Ni1 −0.28, Ni2 −0.23, Ni3 −0.12, Ni4 −0.25 μB.", "The easy axis is c. Spins at right angles to it, along a, cost 0.113 meV per magnetic atom more, so K = 0.276 MJ/m³, to within about 0.059 from the k-points and how they are summed.", "In meV per magnetic atom, the energy along a less that along c is made of +0.135 from spin–orbit coupling in second variation with smearing, +0.006 from removing the smearing and −0.028 from the dipolar fields between the atoms (without a sample's shape). Half the change in each element's spin–orbit energy is Cr −0.005, Ni +0.138, Ga +0.002. That splits what two elements cause together equally between them, and would add up to the first part if second order were exact.", "Orbital moments are means over a site's atoms, projected on orthogonalised (Löwdin) atomic orbitals, in second variation, and positive where parallel to the atom's spin.", "The dipolar part is summed over the spin density of the run without spin–orbit coupling. It leaves out each atom's field on itself, taking an atom to be all the points that lie nearest to it. With touching spheres as the atoms, it would be −0.027 meV per magnetic atom, in place of −0.028.", "In its projected form, r²SCAN sees the spin density only along the direction that is being tested, so a tilt of the spins away from that direction has no exchange field.", "The finest k-mesh has 2,304 points. The directions' energies are summed on it by tetrahedra, which have no smearing but converge more slowly with the k-mesh. The density, the spin and orbital moments and the elements' shares have a Gaussian smearing of 0.1 eV. The PAW data and the cutoff, of 528 eV, are the defaults of the DFT code."]}, "run_times": {"this_property": ["r²SCAN single point (12 atoms, 288 k-points, spin-polarised): 18 s on 4 vCPUs (Intel Xeon).", "NumPy and SciPy, dipolar sum over the spin density: 4 s on 4 vCPUs (Intel Xeon).", "r²SCAN single point with force-theorem magnetic anisotropy, continued from the converged state (12 atoms, 288 k-points, 2,304-point k-mesh for the non-self-consistent bands, spin-polarised): 3.7 min on 4 vCPUs (Intel Xeon).", "Together these used 16 vCPU-minutes."]}}